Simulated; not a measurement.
{"formula": "YRhIr2B", "space_group": "P4/mmm", "property": "Mössbauer parameters", "of": {"nucleus": "193Ir"}, "method": {"name": "r²SCAN", "program": "dft", "known_error": "These runs use's own PAW data, which differ from the ground state's."}, "notes": ["Spin–orbit coupling is left out, which can move the gradients at and beside Ir. In our tests it moved some heavy elements' by next to nothing, and Bi's in Bi₂Se₃ by over half."], "structure": {"cell": {"a": 4.178, "c": 4.22}, "sites": [["Y", "1a", 0, 0, 0], ["Rh", "1c", 0.5, 0.5, 0], ["Ir", "2e", 0, 0.5, 0.5], ["B", "1d", 0.5, 0.5, 0.5]], "relaxed_in": "r²SCAN", "starting_structure": "a calculated one from the Alexandria database"}, "values": {"sites": {"Ir": {"isomer_shift_mm_per_s": -0.17, "quadrupole_splitting_mm_per_s": -2.34, "Vzz_1e21_V_per_m2": -14.8, "asymmetry": 0.35, "Vzz_axis": "at right angles to c (towards a neighbouring B)"}}}, "ground_state": {"method": "r²SCAN", "program": "dft", "energy_above_hull_meV_per_atom": 10, "magnetic_order": "none"}, "notes_on_the_results": {"notes": ["The parameters are for atoms at rest. Velocities are for the γ ray of 73 keV. The splitting has the sign of eQVzz, for the ground level's tabulated quadrupole moment Q of +751 mb (Stone, IAEA, INDC(NDS)-0833, 2021).", "By Löwdin's projections in the DFT code, Ir's d orbitals hold 7.97 electrons, and dxy + dx²−y² − (dxz + dyz)/2 − dz² is +0.42, with z along the axis of Vzz. These counts move charge from anions to cations, so they compare only between sites with like neighbours, and to about 0.03 electron. A positive imbalance makes Vzz more positive, but uneven p orbitals, which aren't counted, often outweigh it.", "The isomer shift is against Ir metal, from the density at the nucleus by a straight line that is fitted to the measured shifts of 7 sites. So few sites make the known error itself unsure, and five of them are complex ions, which we calculated in salts of our own choice."]}, "run_times": {"this_property": ["r²SCAN single point with electric field gradients (5 atoms, 5,096 k-points): 72 s on 4 vCPUs (Intel Xeon).", "r²SCAN single point with electric field gradients on a coarser k-mesh as a check (5 atoms, 2,420 k-points): 30 s on 4 vCPUs (Intel Xeon).", "r²SCAN single point (5 atoms, 1,152 k-points): 11 s on 4 vCPUs (AMD EPYC).", "Together these used 7.5 vCPU-minutes."]}}